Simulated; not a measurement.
{"formula": "Rb2TaBr4F2", "space_group": "C2/m", "property": "relaxed structure and formation energy", "method": {"name": "r²SCAN+rVV10", "program": "dft"}, "notes": ["The values with spin–orbit coupling rest on a further run, with no atom moved and the spins started along c. All the others leave it out.", "The hull is built from a list of measured and predicted phases of these elements, in the same method. Most of those were relaxed by a learned potential and then loosely by DFT, which in a few left the potential's cell as it was.", "In our tests the cohesive energies of 22 transition metals missed by 0.4 eV per atom on average, and a compound carries its elements' errors in proportion.", "A label such as Br1 counts that element's sites, in the structure's order.", "The formation energy is relative to bcc Rb, bcc Ta, solid Br₂ and F₂ molecules.", "Our list of phases has no other structure of this formula, so none was compared.", "Its gap is called direct or indirect in the zone of the magnetic cell, which is twice as large as the crystal's primitive cell and folds its bands.", "Without a U, the gap in r²SCAN+rVV10 of a compound with moments on an open d shell can be several times too narrow.", "The magnetic orders were compared without spin–orbit coupling, which is strong on Ta, and can change which is lowest.", "r²SCAN+rVV10 can choose the wrong magnetic order, or give one to a crystal that really has none."], "structure": {"cell": {"a": 9.266, "b": 10.496, "c": 6.953, "beta": 130.28}, "sites": [["Rb", "4g", 0, 0.2116, 0], ["Ta", "2c", 0, 0, 0.5], ["Br", "4h", 0, 0.2483, 0.5], ["Br", "4i", 0.2893, 0, 0.9797], ["F", "4i", 0.1558, 0, 0.4098]], "relaxed_in": "r²SCAN+rVV10", "before_relaxation": {"source": "a calculated one, made by putting other elements into a structure from the Materials Project or the Crystallography Open Database and relaxing it with the learned potential PET-OMat", "space_group": "C2/m", "cell": {"a": 9.714, "b": 10.959, "c": 7.292, "beta": 131.61}, "sites": [["Rb", "4g", 0, 0.2132, 0], ["Ta", "2c", 0, 0, 0.5], ["Br", "4h", 0, 0.2384, 0.5], ["Br", "4i", 0.2841, 0, 0.97], ["F", "4i", 0.1538, 0, 0.4194]]}}, "values": {"formation_energy_eV_per_atom": -2.141, "energy_above_hull_meV_per_atom": 16, "cohesive_energy_eV_per_atom": 4.11, "band_gap_eV": 1.54, "gap_is_direct": true, "least_direct_gap_eV": 1.54, "density_g_per_cm3": 4.57, "volume_Å3_per_atom": 28.66, "magnetic_order": "antiferromagnetic", "kind_of_order_is_decided_in_this_method": true, "net_moment_μB_per_formula_unit": 0.0, "formation_energy_with_spin_orbit_eV_per_atom": -2.138, "band_gap_with_spin_orbit_eV": 1.45, "dimensions_of_bonding": 3, "is_polar": false, "nearest_neighbours_Å": {"Ta–F": 1.91, "Ta–Br": 2.6, "Rb–F": 3.13}, "neighbours": {"Rb": "2 F at 3.13 Å (90° apart) and 8 Br (2 at 3.50, 4 at 3.55 and 2 at 3.59 Å)", "Ta": "2 F at 1.91 Å (180° apart) and 4 Br (2 at 2.60 and 2 at 2.61 Å) [TaF₂Br₄ octahedron]", "Br1": "1 Ta at 2.61 Å and 4 Rb (2 at 3.50 and 2 at 3.59 Å)", "Br2": "1 Ta at 2.60 Å and 4 Rb at 3.55 Å", "F": "1 Ta at 1.91 Å and 2 Rb at 3.13 Å"}, "lowest_mixture_of_other_formulas": [{"formula": "Rb2TaBr6", "space_group": "C2/m", "share_of_atoms": 0.467, "formation_energy_eV_per_atom": -1.508, "structure_is_from": "OQMD"}, {"formula": "RbTaF6", "space_group": "R-3", "share_of_atoms": 0.296, "formation_energy_eV_per_atom": -3.549, "structure_is_from": "OQMD"}, {"formula": "RbBr", "space_group": "Pm-3m", "share_of_atoms": 0.133, "formation_energy_eV_per_atom": -1.985, "structure_is_from": "the Materials Project"}, {"formula": "Rb2Ta3Br9", "space_group": "C2/m", "share_of_atoms": 0.104, "formation_energy_eV_per_atom": -1.317, "structure_is_from": "Alexandria"}], "energy_above_that_mixture_meV_per_atom": 16}, "notes_on_the_results": {"notes": ["DFT reaches this structure both by itself and after a learned potential has taken the relaxation's first steps. No distortion of lower symmetry was looked for, except any that an order of spins or orbitals brings, so the crystal may be unstable against one.", "The RbBr in the mixture lies 3 meV per atom below its usual form, which is in space group Fm-3m (COD 9009737)."], "on_the_method": {"known_error": "On compounds with a large volume per atom in our tests, it missed measured formation enthalpies by 0.06 eV per atom and volumes by 1.7% on average. Its competing phases and elements may have used any of our builds. Put on one zero, their energies agreed within 0.13 meV per atom in nine of ten, but about one magnetic run in fifty ended in another state."}}, "run_times": {"relaxation_and_ground_state": ["r²SCAN+rVV10 single point, 7 runs (9 atoms): from 9 s (45 k-points, light settings) to 18 s (36 k-points, spin-polarised) on 4 vCPUs (Intel Xeon), summing to 96 s.", "r²SCAN+rVV10 single point, 7 runs (spin-polarised): from 5 s (18 atoms, 24 k-points, light settings) to 24 s (18 atoms, 72 k-points) on 16 vCPUs, summing to 81 s.", "r²SCAN+rVV10 relaxation, 2 runs (9 atoms, spin-polarised): 8 s (3×3×3 k-mesh, 5 steps) and 11 s (36 k-points, 6 steps) on 16 vCPUs (Intel Xeon).", "r²SCAN+rVV10 single point with band energies, 3 runs (18 atoms, spin-polarised): from 13 s (16 k-points, bands at 11 k-points) to 46 s (72 k-points, bands at 46 k-points) on 16 vCPUs (Intel Xeon), summing to 90 s.", "r²SCAN+rVV10+SOC single point with band energies (18 atoms, 16 k-points, bands at 11 k-points): 52 s on 16 vCPUs (Intel Xeon).", "Together these used 71 vCPU-minutes."]}}